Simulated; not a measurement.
{"subject": "Segregation of Ge to the coincidence interface of Cu(111) with N-terminated TiN(111)", "series": ["Guests at the coincidence interface of Cu(111) with N-terminated TiN(111), in which the guest changes", "Ge at the interfaces of Cu (fcc), in which the other material or the faces that meet changes"], "method": "Plane-wave PAW r²SCAN, at a cutoff of 510 eV, with no spin–orbit coupling, zero-point energy or entropy. The periodic cell has 147 sites and one guest for every 0.66 nm² of the interface, 8.8 Å from its images. Its size is fixed, and its second interface, whose atoms are held, is 14.0 Å away across the Cu. The learned potential PET-MAD proposed forms at the interface from 19 starts. r²SCAN relaxed 4 of those forms, mostly the likeliest to be lowest. The perfect crystal, in a cell of 108 sites, was searched likewise. The starts had the guest both on sites and in holes, and an atom that it replaces goes to the perfect crystal. A guest beside a vacancy wasn't tried, and a large one may lie lower there. Nor was it tried on the sites of the TiN or inside that, where it may lie lower. Relaxations ran to 0.015 eV/Å, looser than the program's default, on 6 k-points with a Gaussian smearing of 0.25 eV. Each energy is a single point on 36 k-points, at a smearing of 0.15 eV, with a search for lower electronic states, extrapolated to no smearing. In those the program solves a few k-points and interpolates to the rest, which isn't its default, and the search's trials take a coarser mesh. The other cells' meshes are about as dense. The other methods are such single points on r²SCAN's lowest structures, scaled to their own volume of Cu: PBEsol (480 eV, lengths × 0.9964) and RPBE (480 eV, lengths × 1.0269). Neighbours are an element's atoms up to 1.25 times as far as its nearest. A segregation energy is a form's energy less that of the guest's lowest form in the perfect crystal, so a negative one means that the interface binds it. Whether the guest would dissolve or precipitate isn't tested.", "known_errors": "In our tests on 6 cases at interfaces, twice the area moved the lowest segregation energy by 0.04 eV on average (8% of the mean size, and at most 0.11 eV), and the change in the work of separation by 0.07 eV on average (8% of the mean size, and at most 0.18 eV). Harder searches on other potentials found a form over 0.05 eV lower, in the bulk or at the interface, in none of 20 random cases, and on the faces in 4 of 20. None of those tests had a compound wire or SiO2. ", "lab_check": "Too few measurements could be compared to pass or fail our segregation energies at interfaces. Against the only one, a loosely measured enthalpy at Al's interface with Al₂O₃, r²SCAN bound the guest too weakly, by 57% of the measured size.", "clean_interface": {"method": "r²SCAN", "surface_cells_of_wire_and_partner": [4, 3], "angle_between_their_shortest_lattice_vectors_deg": 30.0, "wire_strain_percent": 0, "partner_principal_strains_percent": [-2.4, -2.4], "wire_thickness_A": 14.0, "partner_thickness_A": 8.9, "wire_atoms_in_a_full_layer": 12, "wire_atoms_added_at_the_interface": 0, "wires_outer_layers": [{"atoms": 12, "spacing_from_the_partners_first_layer_A": 1.69}], "pairs_across_the_interface": {"Cu-N": {"shortest_A": 1.9, "within_2.44_A": {"pairs_per_nm2": 31.6, "mean_A": 2.13}}, "Cu-Ti": {"shortest_A": 2.81, "within_3.5_A": {"pairs_per_nm2": 27.1, "mean_A": 3.06}}}, "work_of_separation_J_m2": 2.07, "work_of_parting_one_layer_within_the_wire_J_m2": 3.47, "found_by": "learned potentials' searches over translations and the number of the wire's atoms, with the lowest forms relaxed in r²SCAN. The orientation and termination were chosen, and the interface was kept sharp."}, "in_the_perfect_crystal": [{"form": "in place of Cu", "r²SCAN": {"site_without_the_guest": {"neighbours": "12 Cu at a mean 2.53 Å", "Voronoi_volume_A3": 11.4}, "guest_to_neighbours_A": {"Cu": [2.55, 2.55, 2.55, 2.55, 2.55, 2.55, 2.55, 2.55, 2.55, 2.55, 2.55, 2.55]}, "guest_Voronoi_volume_A3": 11.8, "largest_move_of_the_host_A": 0.03, "guest_Bader_charge_e": -0.04}}], "at_the_interface": [{"form": "in place of Cu, 2.9 Å from the plane", "such_places_per_nm2": 13.55, "r²SCAN": {"site_without_the_guest": {"neighbours": "12 Cu at a mean 2.52 Å", "Voronoi_volume_A3": 11.4}, "guest_to_neighbours_A": {"Cu": [2.44, 2.53, 2.53, 2.54, 2.54, 2.54, 2.55, 2.55, 2.58, 2.58, 2.58, 2.59]}, "guest_Voronoi_volume_A3": 11.6, "largest_move_of_the_host_A": 0.04, "guest_Bader_charge_e": -0.02, "segregation_energy_eV": 0.06}}, {"form": "in place of Cu, 2.9 Å from the plane (the roomiest site)", "such_places_per_nm2": 4.52, "r²SCAN": {"site_without_the_guest": {"neighbours": "12 Cu at a mean 2.53 Å", "Voronoi_volume_A3": 11.5}, "guest_to_neighbours_A": {"Cu": [2.54, 2.54, 2.54, 2.54, 2.54, 2.54, 2.55, 2.56, 2.56, 2.58, 2.58, 2.59]}, "guest_Voronoi_volume_A3": 11.8, "largest_move_of_the_host_A": 0.03, "guest_Bader_charge_e": -0.02, "segregation_energy_eV": 0.11}}, {"form": "in place of Cu, 1.0 Å from the plane (the tightest site)", "such_places_per_nm2": 4.52, "r²SCAN": {"site_without_the_guest": {"neighbours": "1 N at a mean 1.90 Å and 9 Cu at a mean 2.50 Å", "Voronoi_volume_A3": 10.6}, "guest_to_neighbours_A": {"N": [1.9], "Cu": [2.46, 2.46, 2.46, 2.51, 2.51, 2.52, 2.57, 2.57, 2.58]}, "guest_Voronoi_volume_A3": 10.8, "largest_move_of_the_host_A": 0.05, "guest_Bader_charge_e": 0.41, "segregation_energy_eV": 0.16}}, {"form": "in place of Cu, 0.8 Å from the plane", "such_places_per_nm2": 13.55, "r²SCAN": {"site_without_the_guest": {"neighbours": "2 N at a mean 2.17 Å, 9 Cu at a mean 2.53 Å and 3 Ti at a mean 3.28 Å", "Voronoi_volume_A3": 10.9}, "guest_to_neighbours_A": {"N": [2.1, 2.12], "Cu": [2.47, 2.53, 2.57, 2.58, 2.59, 2.59, 2.6, 2.6, 2.62]}, "guest_Voronoi_volume_A3": 11.0, "largest_move_of_the_host_A": 0.13, "guest_Bader_charge_e": 0.65, "segregation_energy_eV": 0.71}}], "lowest_form": {"segregation_energy_eV": {"r²SCAN": 0.06, "PBEsol": 0.03, "RPBE": 0.05}, "agreement": "In r²SCAN the guest prefers the bulk. In PBEsol and RPBE the value is within 0.05 eV of zero. They span 0.03 eV, or 50% of the largest."}, "cohesion": {"method": "The cell is parted between its two materials by 13 Å of vacuum, with a dipole correction, and relaxed. The change in the work of separation is the guest's energy on the faces less that in its lowest form at the interface (Rice and Wang's measure), so a positive one strengthens it and a negative one embrittles it. This is ideal brittle parting, with no plasticity, and it matters only as far as the guest gathers there. r²SCAN relaxed 4 of the potential's forms on the faces. The two materials stay joined at the cell's second interface.", "lab_check": "This sort missed its lab check, of the sign of a guest's effect on adhesion. With the guest in the lowest form that counted on either face, r²SCAN (in some cases r²SCAN+rVV10) had the right sign in 12 of 13 cases where it lowers a measured adhesion, and in 6 of 11 where it raises one (3 of 11 before we found values on oxides' faces unsound, and stopped counting them). With the guest kept on the wire's face those were 9 of 13 and 9 of 11. Most of the measurements are loose, and a bare face can be far more reactive than a real one.", "with_the_guest_on_the_face_of_the_wire": {"form": "in place of Cu, 0.2 Å beyond the outermost plane of the face of Cu", "r²SCAN": {"site_without_the_guest": {"neighbours": "9 Cu at a mean 2.52 Å"}, "guest_to_neighbours_A": {"Cu": [2.54, 2.54, 2.54, 2.54, 2.54, 2.54, 2.69, 2.69, 2.69]}, "largest_move_of_the_host_A": 0.03, "guest_Bader_charge_e": -0.1, "change_in_work_function_eV": -0.03, "segregation_energy_eV": -0.83}, "change_in_work_of_separation_eV_per_guest": {"r²SCAN": -0.88, "PBEsol": -0.79, "RPBE": -0.67}, "at_this_coverage": {"r²SCAN": {"J_m2": -0.21, "percent_of_the_clean_work": -10.3}}, "agreement": "The methods agree on the sign. In r²SCAN, PBEsol and RPBE it lowers the work of this parting, which isn't the easiest. They span 0.21 eV, or 24% of the largest."}, "with_the_guest_on_the_face_of_the_other_material": {"form": "added, 1.3 Å beyond the outermost plane of the face of TiN", "r²SCAN": {"guest_to_neighbours_A": {"N": [2.04, 2.04, 2.04]}, "largest_move_of_the_host_A": 0.16, "guest_Bader_charge_e": 1.26, "change_in_work_function_eV": -1.51, "segregation_energy_eV": -1.71}, "change_in_work_of_separation_eV_per_guest": {"r²SCAN": -1.77, "RPBE": -1.39}, "at_this_coverage": {"r²SCAN": {"J_m2": -0.43, "percent_of_the_clean_work": -20.6}}}}, "structure": {"about": "The lowest form at the interface, relaxed in r²SCAN, in Å, from the guest outwards. The interface is normal to z.", "cell": [[7.585, 4.379, 0.0], [-7.585, 4.379, 0.0], [0.0, 0.0, 22.909]], "atoms": "Ge 0.00 0.00 0.00; Cu -1.27 -0.72 1.96; Cu 2.53 0.02 0.00; Cu 1.25 2.20 0.01; Cu -0.01 -1.47 -2.07; Cu 1.26 -2.20 0.05; Cu 1.26 0.74 -2.08; Cu -1.29 0.74 -2.07; Cu -1.28 2.21 0.05; Cu -1.30 -2.22 0.00; Cu -2.58 0.01 0.00; Cu -0.03 1.46 2.13; Cu 1.29 -0.74 2.12; Cu 2.52 -1.46 -2.07; Cu -0.02 2.94 -2.07; Cu -2.55 -1.46 -2.06; Cu -0.02 -2.91 2.12; Cu 2.51 1.49 2.12; Cu -2.56 1.49 2.12; N 1.25 0.74 3.71; N -1.28 -0.72 3.85; Cu 3.78 -0.72 1.95; Cu 1.25 3.65 1.95; Cu -0.02 -4.36 0.00; Cu 3.77 2.19 0.05; Cu 1.25 -3.64 -2.06; Cu 3.77 -2.20 0.00; Cu 3.78 0.74 -2.06; Cu 1.25 -0.72 -4.12; Cu 2.52 2.92 -2.06; Cu -0.01 1.47 -4.12; Cu -1.28 -0.72 -4.13; Cu -3.78 -0.73 2.10; Cu -3.81 0.73 -2.07; N 1.25 -2.18 3.72; N -1.28 2.20 3.72; Ti -0.44 0.75 4.80; Cu 2.52 1.47 -4.12; Cu -0.01 -2.92 -4.12; Cu 5.05 0.00 0.00; Cu -2.54 1.47 -4.12; Cu -5.06 0.00 0.00; Ti 2.08 -0.72 4.80; Ti -0.44 -2.18 4.80; N -3.81 0.74 3.70; N 3.77 -0.72 3.85; Cu 2.51 -2.91 -4.12; Cu 3.78 -0.72 -4.12; Cu 5.05 -1.46 -2.06; Cu 5.03 1.45 2.10; Cu -2.54 -2.91 -4.12; Cu -3.80 -0.72 -4.12; Ti 2.09 2.20 4.80; Cu -5.08 1.44 2.10; Ti -2.98 -0.72 4.79; N -3.81 -2.18 3.71; Ti -0.45 3.66 4.79; Ti -2.96 2.20 4.80; N 0.40 -0.72 6.11; Cu -0.01 0.01 -6.19; N 0.40 2.20 6.11; N -2.13 0.74 6.11; Cu 1.25 -2.18 -6.17; Cu -1.28 2.19 -6.17; Cu 2.51 0.01 -6.19; Cu 6.30 0.73 -2.07; Cu 1.25 2.19 -6.19; Cu -1.28 -2.19 -6.19; Cu -2.55 0.01 -6.19; Ti 4.62 0.75 4.79; Cu 6.33 -0.72 2.10; N 2.93 0.74 6.11; N -2.13 -2.18 6.11; N 2.93 -2.18 6.11; N 0.40 -3.64 6.11; Ti -5.49 0.75 4.79; N 6.30 0.74 3.70; N -6.34 -0.72 3.85; Ti 1.24 0.74 7.34; Ti -1.28 -0.72 7.34; Cu 3.78 2.20 -6.17; Cu 3.77 -2.19 -6.18; Cu 6.31 -0.73 -4.12; Cu -6.33 -0.72 -4.12; N -4.65 -0.72 6.11; Ti 1.24 -2.18 7.34; Ti -1.28 2.20 7.34; Cu 5.04 0.01 -6.19; Cu -5.07 0.01 -6.19; N 5.46 -0.72 6.11; Ti 3.77 -0.72 7.34; Ti 1.24 3.66 7.34; Ti -3.81 0.74 7.34; Cu -0.01 -1.46 -8.24; Cu -1.28 0.75 -8.24; Cu 1.24 0.74 -8.28; Ti 3.77 2.20 7.34; N -0.44 0.74 8.57; Cu 2.50 -1.45 -8.23; Cu -0.03 2.93 -8.23; Cu -2.56 -1.45 -8.23; N 2.08 -0.72 8.57; N -0.44 -2.18 8.57; Cu 1.25 -3.63 -8.23; Cu 2.52 2.91 -8.23; N 2.09 2.20 8.57; Cu 3.78 0.75 -8.23; N -2.97 -0.72 8.57; Cu -3.81 0.74 -8.28; N -0.44 3.66 8.57; N -2.97 2.20 8.57; Ti 6.30 0.74 7.34; N 4.62 0.74 8.57; Cu 5.04 -1.46 -8.23; Cu 7.57 0.01 -6.18; Ti 0.41 -0.72 9.89; Ti 0.40 2.19 9.89; Ti -2.13 0.74 9.89; N -5.50 0.74 8.57; Cu -1.28 -0.72 -10.18; Ti 2.93 0.74 9.89; Ti -2.13 -2.19 9.89; Cu 1.22 -0.72 -10.33; Cu 6.30 0.74 -8.28; Cu -0.01 1.49 -10.33; Ti 2.93 -2.19 9.89; Ti 0.40 -3.64 9.89; Cu 2.52 1.45 -10.33; Cu -2.54 1.45 -10.33; Cu -0.01 -2.93 -10.33; Cu 3.77 -0.72 -10.18; Cu 1.24 3.66 -10.18; N -1.28 -0.72 10.84; Ti -4.65 -0.72 9.89; Cu 2.52 -2.89 -10.33; Cu -2.53 -2.89 -10.33; Cu -3.84 -0.72 -10.33; N 1.24 0.74 10.97; N 1.24 -2.18 10.98; N -1.28 2.20 10.98; Ti 5.46 -0.72 9.89; N 3.77 -0.72 10.84; N 1.24 3.66 10.84; N -3.81 0.74 10.97; N 3.77 2.20 10.98; Cu 6.28 -0.72 -10.33; N 6.30 0.74 10.97"}, "run_times": ["relaxations with the learned potential PET-MAD, which propose the guest's sites, 3 runs (108 to 147 atoms): 149 to 174 s each on 16 vCPUs (AMD EPYC, Intel Xeon).", "r²SCAN relaxation, 10 runs (108 to 147 atoms): 93 to 1,810 s each on 8 vCPUs (AMD EPYC, Intel Xeon).", "r²SCAN single point, with a search for lower electronic states, in the DFT code (108 atoms): 36 s on one H200.", "r²SCAN single point, with a search for lower electronic states, in the DFT code, 5 runs (108 to 147 atoms): 731 to 1,379 s each on 16 vCPUs (AMD EPYC, Intel Xeon).", "PBEsol stresses of the perfect crystal, for its lattice, in the DFT code (1 atoms): 4 s on 16 vCPUs (AMD EPYC).", "PBEsol single point, with a search for lower electronic states, in the DFT code (108 atoms): 356 s on 16 vCPUs (Intel Xeon).", "PBEsol single point, with a search for lower electronic states, in the DFT code, 2 runs (108 to 147 atoms): 22 to 31 s each on one H200.", "RPBE stresses of the perfect crystal, for its lattice, in the DFT code (1 atoms): 5 s on 16 vCPUs (AMD EPYC).", "RPBE single point, with a search for lower electronic states, in the DFT code (108 atoms): 373 s on 16 vCPUs (Intel Xeon).", "RPBE single point, with a search for lower electronic states, in the DFT code, 5 runs (108 to 148 atoms): 30 to 44 s each on one H100.", "r²SCAN single point, with a search for lower electronic states, in the DFT code, 5 runs (147 to 148 atoms): 46 to 98 s each on one H100.", "PBEsol single point, with a search for lower electronic states, in the DFT code, 5 runs (147 to 148 atoms): 29 to 46 s each on one H100.", "RPBE single point, with a search for lower electronic states, in the DFT code, 2 runs (147 atoms): 29 to 37 s each on one H200.", "r²SCAN relaxation, 6 runs (147 to 148 atoms): 15 to 27 s each on one H100."]}